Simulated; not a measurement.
{"formula": "Ag2SbSeS2", "space_group": "Cmc2_1", "property": "orbital make-up of the electronic states", "method": {"name": "r²SCAN+rVV10, with Löwdin's projections of the states", "program": "our DFT code", "known_error": "In our tests on 61 crystals, our DFT code and VASP agreed within 0.05 eV on a centre and 1 point on a share nine times in ten, but another choice of orbitals often changes a share by 10 to 60% of itself, and typically moves a centre by 0.1 eV, or by 0.3 for an early metal's d and 0.7 for a metal's p."}, "notes": ["Our DFT code projects the states on free atoms' orbitals, made orthogonal by Löwdin's method, and our own script averages over energy, so counts and shares are approximate.", "A shell's centre is the mean energy of the middle 80% of its filled states, over all its element's atoms, and its marks are the means around their 10% and 90% points. Its count includes its share of the bonds, so a formally empty shell has one too.", "Energies are from the Fermi level, and states are counted down to −12 eV, or −17 for Sb 5s, Sb 5p, Se 4p and S 3p. A shell may have gaps between its marks, so its centre is a mean and needn't be a level. Weight in a distant band can pull a mark far out, and the centre too.", "Densities of states are of both spins, and are converged to about 5%, except beside narrow peaks and in dips. Those at the Fermi level are averaged over about 0.1 eV, so beside a steep edge they take in its tail.", "The rest of the states lies in shells that aren't named, such as most elements' outer s, or in no orbital, as between the atoms. Most metals' empty p shells aren't projected on, so their neighbours' counts and shares take in part of that weight.", "These states are calculated without spin–orbit coupling, which would split Sb 5p and Se 4p."], "values": {"filled_shells": {"Ag 4d": {"electrons_per_atom": 9.8, "centre_eV": -3.43, "lower_mark_eV": -4.7, "upper_mark_eV": -1.7}, "Sb 5s": {"electrons_per_atom": 1.7, "centre_eV": -9.76, "lower_mark_eV": -14.4, "upper_mark_eV": -3.1}, "Sb 5p": {"electrons_per_atom": 2.5, "centre_eV": null, "lower_mark_eV": null, "upper_mark_eV": -1.6}, "Se 4p": {"electrons_per_atom": 4.6, "centre_eV": -3.03, "lower_mark_eV": -5.8, "upper_mark_eV": -0.6}, "S 3p": {"electrons_per_atom": 4.8, "centre_eV": -3.3, "lower_mark_eV": -5.6, "upper_mark_eV": -0.7}}, "states_at_the_fermi_level_per_eV_per_atom": 0.4, "mean_states_per_eV_per_atom_in_ranges_from_the_fermi_level": {"−1.5 to 0 eV": 0.64, "−0.3 to 0 eV": 0.44, "0 to 0.3 eV": 0.3, "0 to 1.5 eV": 0.11}, "shares_at_the_fermi_level_percent": {"S 3p": 31, "Se 4p": 30, "Sb 5s": 13, "Ag 4d": 11, "Sb 5p": 10, "the rest": 6}, "states_at_the_fermi_level_per_eV_per_atom_of_its_element": {"Ag 4d": 0.13, "Sb 5s": 0.31, "Sb 5p": 0.23, "Se 4p": 0.72, "S 3p": 0.38}}, "structure": {"cell": {"a": 11.975, "b": 6.86, "c": 7.395}, "sites": [["Ag", "8b", 0.182, 0.2028, 0], ["Sb", "4a", 0, 0.2875, 0.4593], ["Se", "4a", 0, 0.3625, 0.85], ["S", "8b", 0.1624, 0.1339, 0.3295]], "relaxed_in": "r²SCAN+rVV10", "starting_structure": "a calculated one from the Alexandria database"}, "ground_state": {"method": "r²SCAN+rVV10", "program": "our DFT code", "energy_above_hull_meV_per_atom": 119, "magnetic_order": "none"}, "notes_on_the_results": {"notes": ["Part of Sb 5p lies far down, among the s bands, which pull its lower mark down to −13.2 eV, and can pull its centre too, which comes out at −5.11 eV, so neither is given as a value.", "Within 1.5 eV of the Fermi level the density of states, per eV and atom and averaged over about 0.1 eV, is highest (0.88) at the lower end of that range. Within 1.5 eV of the Fermi level it is lowest (0.000) at +1.20 eV."]}, "run_times": {"this_property": ["Our DFT code, r²SCAN+rVV10 single point with density of states (12 atoms, 180 k-points, 1,089-point k-mesh for the density of states): 54 s on 16 vCPUs (AMD EPYC)."]}}